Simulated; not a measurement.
{"reaction": "Co(OAc)3 → Co(OAc)2 + OAc", "what": "Loss of OAc from tris(acetato)cobalt as a radical, in the gas", "ligands": {"OAc": "acetato"}, "about": "Each species is calculated as one uncharged molecule in vacuum, in its lowest form found, whatever its form in a real solid, liquid or vapour. Molecules are chosen to fill series, and some have never been made.", "series": ["Loss of OAc from M(OAc)3 as a radical, in the gas", "Loss of X from CoX3 as a radical, in the gas"], "method": {"program": "The DFT code, in Gaussian basis sets, with all electrons and scalar relativity (X2C).", "structures": "Shapes, conformers and spins were searched with the learned potential OrbMol-v2. The lowest few of each spin were then relaxed in PBE0-D3(BJ), which also gave the harmonic vibrations. That used x2c-TZVPPall on C and H, and the energies' basis on other atoms.", "energies": "Single points on those structures, each with a search for lower electronic states, in x2c-TZVPPall (quadruple zeta from K on) with added diffuse functions, and with no counterpoise correction. Open shells are unrestricted, and so is a singlet where that lowers it. Each species has the spin that is lowest in ωB97M-V, which is the main method. ωB97M(2) is a double hybrid. Its second-order term can fail badly for a partly filled d shell, above all in the first row.", "CCSD(T)": "On restricted Hartree–Fock orbitals, in x2c-TZVPPall, plus MP2's change on going to x2c-QZVPPall with added diffuse functions. Hf to Hg instead have cc-pwCVTZ-PP and cc-pwCVQZ-PP, with core potentials. The valence is correlated, with any shells just under it, and the rest is frozen. It isn't extrapolated to a complete basis. Where CCSD(T)'s reference wasn't Hartree–Fock's lowest determinant, both runs of MP2 kept that reference, by maximum overlap. ", "thermal_terms": "An ideal gas at 1 bar, of rigid rotors with PBE0-D3(BJ)'s unscaled harmonic vibrations. The entropy of modes under about 100 cm⁻¹ is damped by Grimme's formula. Only one conformer counts, so entropies and free energies of floppy molecules are rough. All the methods share these terms, and the spin–orbit shift.", "charges_and_bond_orders": "Intrinsic charges and spin populations come from the DFT code's own form of intrinsic atomic orbitals, and bond orders are Wiberg–Mayer indices in similar orbitals.", "spin_orbit_coupling": "Only degenerate radicals' first-order lowering is counted, from their PBE0 orbitals, or for a free atom from the DFT code's built-in PBE atom."}, "check_against_measurements": "This reaction counts as unchecked, as the check had too few cases like it. On 30 measured transition metals' bond enthalpies (nearly all to F, Cl or methyl, and none of them to Zr or Hf), ωB97M-V is off by a mean of 18 kJ/mol (4.8%), and passes the marks that were set beforehand.", "check_of_the_search": "Of 139 random reactions that were searched again, with 2.5 times the effort and other random starts, 0 of 263 species and 2 of 32 saddles came out over 4 kJ/mol lower. The largest fall in a barrier was 41 kJ/mol (13%). The reaction enthalpies moved by a mean of 0.1 kJ/mol (0.04%). That leaves out 1 whose repeat hadn't ended.", "doubts": ["Some of these results are doubtful; see the notes after them."], "products_less_reactants": {"enthalpy_at_298_K_kJ_per_mol": {"ωB97M-V": 220.9, "PBE0-D3(BJ)": 188.6, "r²SCAN-D4": 262.5, "ωB97M(2)": 288.3, "CCSD(T)": 235.0}, "agreement": "The 5 values agree on its sign. They span 100 kJ/mol, or 45% of ωB97M-V's.", "its_parts_kJ_per_mol": {"ωB97M-V electronic energy": 235.3, "spin–orbit shift": 0.0, "PBE0-D3(BJ) zero-point energy": -19.7, "heating to 298 K": 5.3}, "PBE0-D3(BJ)_entropy_at_298_K_J_per_mol_K": 233, "ωB97M-V_Gibbs_energy_at_1_bar_kJ_per_mol": {"298 K": 152, "500 K": 105, "700 K": 60}, "D3(BJ)_dispersion's_part_of_PBE0's_value_kJ_per_mol": 11.5}, "the_broken_bond_in_PBE0-D3(BJ)": {"ligand": "OAc", "binds": "by 2 of its 2 possible donor atoms", "distances_Å": {"Co–O": [1.908, 1.908]}, "sum_of_those_bonds'_orders": 0.81, "ligand's_intrinsic_charge_e": -0.45, "ligand's_Bader_charge_e": -0.5, "electronic_energy_to_part_the_unrelaxed_fragments_kJ_per_mol": 289, "their_relaxation_afterwards_kJ_per_mol": {"the rest": -80, "the ligand": -5}}, "ceilings_on_the_rate": {"method": "A rough ceiling, as no path was searched: the equilibrium constant, times the rate at which the two products would rejoin if every collision of hard spheres 5 Å across did so, and at most kT/h. A barrier to rejoining, a change of spin or the need to line up makes the real rate lower, perhaps by powers of ten. It's the forward rate alone, in the high-pressure limit, so a small molecule at a reactor's pressure can be far slower, and a surface far faster. The rates aren't checked against measurements, and an error of 10 kJ/mol changes one 8-fold at 300 °C. The methods share their entropies, whose error can be tenfold too, and isn't in the spread.", "200 °C": {"log10_of_the_rate_per_s": {"ωB97M-V": -2.5, "PBE0-D3(BJ)": 1.0, "r²SCAN-D4": -7.1, "ωB97M(2)": -10.0, "CCSD(T)": -4.1}, "spread_across_methods_in_powers_of_ten": 11.0, "in_ωB97M-V": {"set_by": "the products' parting", "ΔH_kJ_per_mol": 220, "log10_of_the_prefactor_of_exp(−ΔH/RT)_per_s": 21.8}}, "300 °C": {"log10_of_the_rate_per_s": {"ωB97M-V": 1.6, "PBE0-D3(BJ)": 4.6, "r²SCAN-D4": -2.2, "ωB97M(2)": -4.5, "CCSD(T)": 0.4}, "spread_across_methods_in_powers_of_ten": 9.1, "in_ωB97M-V": {"set_by": "the products' parting", "ΔH_kJ_per_mol": 220, "log10_of_the_prefactor_of_exp(−ΔH/RT)_per_s": 21.6}}, "400 °C": {"log10_of_the_rate_per_s": {"ωB97M-V": 4.6, "PBE0-D3(BJ)": 7.1, "r²SCAN-D4": 1.3, "ωB97M(2)": -0.7, "CCSD(T)": 3.5}, "spread_across_methods_in_powers_of_ten": 7.7, "in_ωB97M-V": {"set_by": "the products' parting", "ΔH_kJ_per_mol": 219, "log10_of_the_prefactor_of_exp(−ΔH/RT)_per_s": 21.5}}}, "species": [{"species": "Co(OAc)3", "name": "tris(acetato)cobalt", "formula": "C6H9CoO6", "spin": "singlet", "spins_tried": ["singlet", "triplet", "quintet"], "electronic_energies_of_other_low_spins_over_this_one_kJ_per_mol": {"quintet": {"ωB97M-V": 69.8, "PBE0-D3(BJ)": 34.5, "r²SCAN-D4": 73.8, "ωB97M(2)": 133.5}, "triplet": {"ωB97M-V": 65.1, "PBE0-D3(BJ)": 38.1, "r²SCAN-D4": 58.8, "ωB97M(2)": 98.5}}, "starts_relaxed": {"by the learned potential": 102, "by DFT, until clearly higher": 3}, "in_PBE0-D3(BJ)": {"bonds_to_the_centre": [{"ligand": "OAc", "count": 3, "binds": "by 2 of its 2 possible donor atoms", "distances_Å": {"Co–O": [1.908, 1.908]}, "sum_of_those_bonds'_orders": 0.81, "ligand's_intrinsic_charge_e": -0.45}], "angles_degrees": {"O–Co–O": [68, 92, 101, 165]}, "centre's_charge_e": {"intrinsic": 1.33, "Bader": 1.51}, "dipole_moment_D": 0.16, "highest_filled_level_eV": -8.15, "orbital_gap_eV": 6.23, "zero_point_energy_kJ_per_mol": 414.4, "entropy_at_298_K_J_per_mol_K": 489, "strongest_harmonic_infrared_bands_[cm⁻¹,km/mol]": [[718, 342], [1445, 172], [1552, 1057], [1570, 281], [1575, 98]], "atoms_Å": "Co 0.000 0.000 0.000; O 1.384 -1.033 -0.812; C 1.472 -0.135 -1.702; C 2.469 -0.207 -2.799; O 0.671 0.838 -1.577; H 2.641 -1.244 -3.081; H 3.411 0.210 -2.437; H 2.134 0.380 -3.652; O 1.205 0.691 1.308; C 0.736 -0.156 2.125; C 1.247 -0.285 3.512; O -0.181 -0.902 1.671; H 2.070 -1.003 3.511; H 1.626 0.673 3.863; H 0.464 -0.660 4.168; O -1.545 1.067 0.338; C -2.194 0.295 -0.427; C -3.628 0.507 -0.740; O -1.530 -0.661 -0.928; H -4.133 -0.452 -0.843; H -3.699 1.032 -1.695; H -4.097 1.115 0.031"}}, {"species": "Co(OAc)2", "name": "bis(acetato)cobalt", "formula": "C4H6CoO4", "spin": "quartet", "⟨S²⟩_in_ωB97M-V": 3.757, "spins_tried": ["doublet", "quartet"], "electronic_energies_of_other_low_spins_over_this_one_kJ_per_mol": {"doublet": {"ωB97M-V": 45.3, "PBE0-D3(BJ)": 49.6, "r²SCAN-D4": 19.3, "ωB97M(2)": 18.7}}, "starts_relaxed": {"by the learned potential": 66, "by DFT, until clearly higher": 3}, "in_PBE0-D3(BJ)": {"bonds_to_the_centre": [{"ligand": "OAc", "count": 2, "binds": "by 2 of its 2 possible donor atoms", "distances_Å": {"Co–O": [2.007, 2.007]}, "sum_of_those_bonds'_orders": 0.58, "ligand's_intrinsic_charge_e": -0.66}], "angles_degrees": {"O–Co–O": [66, 135]}, "centre's_charge_e": {"intrinsic": 1.32, "Bader": 1.36}, "centre's_intrinsic_spin_population": 2.74, "dipole_moment_D": 0.12, "highest_filled_level_eV": -7.89, "orbital_gap_eV": 6.02, "zero_point_energy_kJ_per_mol": 269.7, "entropy_at_298_K_J_per_mol_K": 436, "strongest_harmonic_infrared_bands_[cm⁻¹,km/mol]": [[439, 123], [725, 189], [1446, 148], [1525, 594], [1567, 519]], "atoms_Å": "Co 0.000 0.000 0.000; O 1.714 0.515 -0.909; C 1.043 0.703 -1.969; C 1.712 1.120 -3.233; O -0.209 0.505 -1.932; H 2.625 1.670 -3.017; H 1.032 1.707 -3.845; H 1.977 0.218 -3.789; O -0.596 -1.552 1.125; C -1.052 -0.714 1.960; C -1.755 -1.167 3.193; O -0.917 0.522 1.707; H -1.622 -0.442 3.993; H -1.404 -2.152 3.491; H -2.822 -1.235 2.970"}}, {"species": "OAc", "name": "the neutral radical of the acetato ligand", "formula": "C2H3O2", "smiles": "CC([O])=O", "spin": "doublet", "⟨S²⟩_in_ωB97M-V": 0.757}], "notes_on_the_results": {"doubts": ["The DFT code warned of Co(OAc)2 in CCSD(T) (reference not lowest), so that method's value is less sure.", "The DFT code warned of OAc in CCSD(T) (other roots, reference not lowest), so that method's value is less sure."]}, "run_times": ["search over shapes, conformers and spins, with the learned potential OrbMol-v2, 3 runs (7 to 22 atoms): 19 to 421 s each on 4 vCPUs (AMD EPYC).", "PBE0-D3(BJ) relaxations and vibrations, in the DFT code (22 atoms): 1,751 s on 16 vCPUs (AMD EPYC).", "single points in four functionals, with PBE0's charges and bond orders, in the DFT code, 3 runs (22 atoms): 410 to 1,008 s each on 16 vCPUs (AMD EPYC).", "PBE0-D3(BJ) relaxations and vibrations, in the DFT code (15 atoms): 1,251 s on 8 vCPUs (AMD EPYC).", "single points in four functionals, with PBE0's charges and bond orders, in the DFT code, 2 runs (15 atoms): 441 to 560 s each on 8 vCPUs (AMD EPYC).", "PBE0-D3(BJ) relaxations and vibrations, in the DFT code (7 atoms): 73 s on 4 vCPUs (AMD EPYC).", "single points in four functionals, with PBE0's charges and bond orders, in the DFT code (7 atoms): 21 s on 4 vCPUs (AMD EPYC).", "CCSD(T) in a triple-zeta basis, and MP2 in a quadruple-zeta one, in the DFT code (22 atoms): 64 s on one H100.", "CCSD(T) in a triple-zeta basis, and MP2 in a quadruple-zeta one, in the DFT code, in which at least one calculation stopped for want of memory, 2 runs (15 atoms): 419 to 797 s each on 16 vCPUs (AMD EPYC).", "CCSD(T) in a triple-zeta basis, and MP2 in a quadruple-zeta one, in the DFT code, 2 runs (15 atoms): 5,791 to 6,975 s each on 32 vCPUs (AMD EPYC).", "CCSD(T) in a triple-zeta basis, and MP2 in a quadruple-zeta one, in the DFT code, 2 runs (7 atoms): 58 to 77 s each on 8 vCPUs (AMD EPYC, Intel Xeon).", "PBE0-D3(BJ) single points of the two unrelaxed fragments, in the DFT code (15 atoms): 31 s on 8 vCPUs (AMD EPYC)."]}